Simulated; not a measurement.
{"formula": "Sr5Au2Ga", "space_group": "I4/mcm", "property": "magnetic moments under pressure", "method": {"name": "r²SCAN, from cells of slightly less and more volume with the shape and atoms relaxed, at 0 K", "program": "dft", "known_error": "In our tests of r²SCAN on three strongly magnetic metals, the net moment's fall with pressure was within 12% of the measured one in two of them, but three times too small in YFe₂, and in 29 crystals whose d ln m/d ln V was 1 or more, another meta-GGA found no magnetic order in half, and typically differed by a factor of two in the rest."}, "notes": ["The values leave out spin–orbit coupling."], "caution": "The crystal's structure or ground state is in some doubt; see the notes after the results.", "structure": {"cell": {"a": 8.389, "c": 15.484}, "sites": [["Sr", "4c", 0, 0, 0], ["Sr", "16l", 0.1718, 0.6718, 0.1419], ["Au", "8h", 0.3764, 0.8764, 0], ["Ga", "4a", 0, 0, 0.25]], "relaxed_in": "r²SCAN", "starting_structure": "a calculated one from the Alexandria database"}, "values": {"log_moment_slope_with_log_volume": -1.39, "hydrostatic_bulk_modulus_GPa": 29.2}, "ground_state": {"method": "r²SCAN", "program": "dft", "energy_above_hull_meV_per_atom": 12, "magnetic_order": "ferromagnetic", "kind_of_order_is_decided_in_this_method": false}, "notes_on_the_results": {"notes": ["With 2% less and more volume (steps of 0.02 in ln V), and the shape and atoms relaxed, in the same magnetic order, the pressure changes by +0.61 and −0.56 GPa, which is a bulk modulus of 29.2 GPa. Each 1% of volume changes a by 0.29% and c by 0.41%.", "The integral of the spin density's size, which is 0.07 μB per atom, changes by +3.01% when squeezed and by −2.53% when stretched, so d ln m/d ln V is −1.39. The net moment changes by +0.014 and −0.013 μB per formula unit.", "The remaining notes are on the crystal's structure and ground state.", "The magnetic order is undecided, since a rougher run with opposed spins, which are slight within the atomic spheres, ended near or below parallel spins and wasn't followed up. DFT often gives a metal weak moments that the real one lacks, so this one's may not be real."]}, "run_times": {"this_property": ["r²SCAN relaxation in a fixed cell, 5 runs (16 atoms, 200 k-points, spin-polarised): from 25 s (1 step) to 1.9 min (3 steps) on 16 vCPUs, summing to 4.2 min."]}}